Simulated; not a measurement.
{"formula": "CoTi(SO4)3", "space_group": "Cc", "property": "effective masses", "method": {"name": "r²SCAN+U without spin–orbit coupling or phonons, as the bare bands' conductivity masses, averaged over each edge's carriers at 300 K", "program": "The DFT code and BoltzTraP2 26.3.1"}, "notes": ["A carrier's mass is the harmonic mean over directions.", "The distance to the next band is the least at one k-point, among the states within 0.1 eV of the edge.", "The moments are held in their order, which a real crystal may have lost at 300 K. Another order, even of nearly the same energy, can halve or double a heavy mass.", "These masses can depend strongly on the U, and with the same U two codes differed by a quarter in one of our tests. Real carriers in such a crystal may hop as small polarons, which are left out.", "Coordinates of k are in the reciprocal axes of the conventional cell.", "The remaining notes are on the crystal's structure and ground state.", "In our tests on oxides, the gap in r²SCAN with a U missed measured ones by 0.5 eV on average, and was about as often too wide as too narrow.", "r²SCAN+U can choose the wrong magnetic order, or give one to a crystal that really has none.", "With a U, an order of the d orbitals can distort a crystal far more than it really does."], "caution": "Some of these results are doubtful; see the notes after them.", "values": {"electron_mass_mₑ": 5.5, "electron_masses_by_direction_mₑ": {"at 6° from the normal to the ab plane": 4.9, "along b": 5.7, "at 6° from a": 6.0}, "electron_density_of_states_mass_mₑ": 10, "effective_density_of_conduction_states_at_300_K_per_cm3": 8.4e+20, "conduction_bottom_at": "zone-boundary point k = (1, 0, 0)", "distance_to_the_next_conduction_band_of_its_spin_eV": 0.0, "hole_mass_mₑ": 43, "hole_masses_by_direction_mₑ": {"at 2° from [10−1]": 40, "along b": 41, "at 20° from the normal to the ab plane": 49}, "hole_density_of_states_mass_mₑ": 16, "effective_density_of_valence_states_at_300_K_per_cm3": 1.7e+21, "valence_top_at": "zone-boundary point k = (0.5, 0.5, 0)", "distance_to_the_next_valence_band_of_its_spin_eV": 0.01}, "structure": {"cell": {"a": 14.336, "b": 8.211, "c": 9.217, "beta": 121.42}, "sites": [["Co", "4a", 0, 0.2469, 0], ["Ti", "4a", 0.1959, 0.2499, 0.5853], ["S", "4a", 0.1009, 0.0404, 0.7925], ["S", "4a", 0.2399, 0.3956, 0.2905], ["S", "4a", 0.452, 0.1109, 0.7898], ["O", "4a", 0.0155, 0.06, 0.1607], ["O", "4a", 0.0395, 0.2932, 0.4375], ["O", "4a", 0.0566, 0.1707, 0.8436], ["O", "4a", 0.1673, 0.2804, 0.1617], ["O", "4a", 0.1702, 0.1106, 0.7302], ["O", "4a", 0.1797, 0.0617, 0.4431], ["O", "4a", 0.2076, 0.434, 0.725], ["O", "4a", 0.2263, 0.3896, 0.4417], ["O", "4a", 0.3507, 0.21, 0.7322], ["O", "4a", 0.3526, 0.369, 0.3412], ["O", "4a", 0.439, 0.0476, 0.3439], ["O", "4a", 0.474, 0.1008, 0.6534]], "relaxed_in": "r²SCAN+U (U = 2.3 eV on Co and 1.4 eV on Ti)", "starting_structure": "a guess, made by putting other elements into another crystal's structure, and relaxing or resizing it with learned potentials"}, "ground_state": {"method": "r²SCAN+U", "program": "dft", "energy_above_hull_meV_per_atom": 0, "magnetic_order": "antiferromagnetic"}, "notes_on_the_results": {"notes": ["The remaining notes are on the crystal's structure and ground state.", "The crystal's relaxation began in space group R3c with 34 atoms in the primitive cell, and didn't keep that symmetry."], "on_the_method": {"known_error": "We have no test on magnets or on bands as narrow as its electrons' and holes', whose masses depend strongly on the functional and the U, and whose real carriers often hop as small polarons."}}, "run_times": {"this_property": ["r²SCAN+U single point with band energies, 5 runs (34 atoms, 96 k-points, spin-polarised): from 2.1 min (bands at 61 k-points) to 7.6 min (bands at 320 k-points) on 16 vCPUs, summing to 25 min.", "BoltzTraP2, band interpolation and Boltzmann transport (34 atoms, 16 bands, 590 irreducible k-points): 7 s on 4 vCPUs (Intel Xeon).", "Together these used 6.6 vCPU-hours."]}}